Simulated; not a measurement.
{"material": "amorphous SiO₂/largely crystalline HfO₂ with an oxide layer of 75% Zr and 25% Sn", "family": "dipole layers between amorphous silica and largely crystalline hafnia", "design": {"dopant": "Zr", "codopant": "Sn", "share": 25}, "added_cations_1e14_per_cm2": {"Sn": 1.81, "Zr": 5.44}, "method": "Learned potentials made this structure. NEP89 quenched the two films, and PET-MAD relaxed them, and then, with every mass set to 25 u, melted the middle of the stack at 5000 K, held it at 3200 K for 4.5 ps, cooled it to 1400 K in 9 ps and then to 100 K, and relaxed it. r²SCAN at 500 eV (PAW, Γ point, dipole correction) then relaxed it for up to 12 steps, towards 0.12 eV/Å. Atoms tagged 0 stayed where the potentials put them, and those tagged 2 moved as one body. The undoped stacks' and crystalline oxides' values were calculated beforehand in the DFT code, with the same PAW files. A threshold shift is the vacuum step of a blank, which is the same stack with a layer of HfO₂, less this stack's.", "check_against_measurements": "This method missed its check: for six elements, differences between mean shifts were 0.32 V off, where 0.25 was allowed and predicting no change gives 0.44. That supports a large change's direction, and not its size. The other quantities are unchecked. No measured shift was compared for Sn. No measured shift was compared for Zr.", "limits": "There is no silicon channel, gate metal or fixed charge, and the layer was put at the interface by hand. The potentials have no explicit long-range electrostatics. PET-MAD's energies favour large dipoles more than r²SCAN's do, so it probably exaggerates differences between layers. The slab's free faces can set its gap. The melt's height is fixed by an assumed volume for each oxide, which the added thickness mostly repeats.", "note": "This is one small glass. Its step scatters from glass to glass by 0.6 to 1.2 V, depending on the layer, so only the mean of many is a prediction. A state's shares are as the DFT code divides it among the atoms, and another division would give other shares.", "zero_of_the_shifts": "The blank only adds HfO₂ to HfO₂, which should shift nothing, yet its vacuum step lies 0.26 ± 0.05 V from that of the stack with no layer, for an unknown cause. So the zero of these shifts is unsure by about that much, and those from the blank were mostly more negative than the measured ones. This layer's mean shift is negative from the blank and positive from the stack with no layer, so the calculation doesn't show which way it moves a threshold.", "threshold_shift_of_all_cells_V": {"mean": -0.15, "standard_error": 0.069, "cells": 124, "mean_from_the_stack_with_no_layer": 0.107}, "r2SCAN": {"vacuum_step_hafnia_less_silica_eV": -1.718, "slab_gap_eV": 3.493, "highest_filled_state_shares": {"Si": 0.0, "O": 0.95, "Hf": 0.04, "Zr": 0.01, "Sn": 0.0}, "lowest_empty_state_shares": {"Si": 0.02, "O": 0.53, "Hf": 0.04, "Zr": 0.07, "Sn": 0.33}, "threshold_shift_V": -0.364, "largest_force_left_eV_per_angstrom": 0.075, "dopants": {"Sn": {"effective_coordination_number": 4.9, "oxygen_bond_angstrom": 2.024, "share_of_its_oxygens_on_Si": 0.4, "share_of_its_oxygens_on_Hf": 0.5}, "Zr": {"effective_coordination_number": 4.92, "oxygen_bond_angstrom": 2.061, "share_of_its_oxygens_on_Si": 0.23, "share_of_its_oxygens_on_Hf": 0.65}}, "Si_O_Si_bridges": 44, "oxygens_on_one_Si": 8, "O_O_bonds": 0}, "structure_from_the_learned_potentials": {"cell_angstrom": [10.5, 10.5, 29.0], "elements": "Si Si Si O O Si O Si O O O O O Si O Si O Si O O O Si O O Si O O O O O Si Si Si O Si Si O Si O O O O Si O Si O O O O O Si Si O O O Si Si O O O Si O O Si O O O O O O O O Hf O O O Hf O O O O O O O O O O O Hf Hf O O O O Hf O Hf Hf Hf Hf Hf O O O O Hf O Hf O Hf Hf O O O O Hf O O Hf O Hf Hf Hf O O Hf Hf O Hf Hf O O O O Hf O O O O O O O O O O Zr O O Zr Sn O Zr O O O Zr O Zr O O O Sn O O O Zr O O", "tags": "100000100111101010100010000011111100110000011010001111111110111101101000122212212212222111111221112121211212122211211122211221112212212111221221111111111111111111111111", "positions_angstrom": [[5.368, 3.849, 11.132], [4.351, 6.326, 8.712], [2.448, 8.462, 7.863], [2.838, 4.144, 6.023], [7.627, 9.33, 5.165], [5.653, 1.527, 7.613], [5.124, 0.791, 8.924], [7.677, 0.293, 5.86], [6.146, 0.677, 6.293], [0.872, 8.175, 12.269], [0.459, 6.65, 15.498], [3.763, 6.399, 10.222], [2.467, 2.648, 12.384], [7.079, 5.138, 5.966], [8.835, 8.12, 12.73], [1.261, 4.443, 6.273], [1.513, 3.5, 10.137], [0.442, 7.311, 6.214], [6.484, 9.127, 12.344], [1.574, 8.473, 6.48], [0.241, 3.421, 5.472], [9.214, 2.897, 5.788], [8.077, 4.19, 12.019], [8.537, 1.519, 5.129], [8.112, 7.9, 5.795], [5.745, 7.101, 8.554], [7.882, 7.853, 7.416], [10.353, 6.924, 7.665], [9.38, 4.119, 9.702], [9.916, 10.284, 11.67], [0.223, 7.35, 9.22], [9.959, 8.672, 11.687], [7.37, 2.868, 12.722], [0.641, 5.975, 9.954], [7.291, 6.694, 8.406], [4.309, 4.074, 6.702], [7.982, 7.968, 16.818], [7.469, 8.515, 13.473], [3.362, 9.729, 8.211], [4.557, 2.524, 7.014], [8.149, 4.062, 5.404], [8.451, 0.153, 7.278], [8.473, 1.536, 8.146], [9.68, 8.146, 10.172], [3.835, 0.061, 9.528], [7.405, 5.312, 7.557], [1.448, 8.391, 9.126], [3.285, 7.091, 7.778], [7.002, 2.208, 8.216], [9.685, 7.836, 5.361], [4.864, 9.213, 12.198], [8.031, 4.686, 10.413], [7.907, 6.249, 9.869], [2.727, 5.794, 12.746], [8.072, 1.453, 12.252], [9.363, 1.224, 11.226], [2.674, 2.588, 10.789], [8.981, 1.22, 9.654], [10.316, 2.415, 11.651], [4.376, 4.826, 8.136], [3.96, 6.294, 11.84], [6.561, 4.078, 10.042], [5.734, 4.577, 15.91], [0.466, 4.458, 9.411], [0.984, 4.418, 7.893], [2.728, 1.104, 10.101], [4.374, 9.631, 10.724], [9.368, 2.627, 7.386], [7.774, 9.778, 14.569], [7.318, 6.586, 5.231], [1.026, 5.926, 5.635], [5.529, 4.662, 5.776], [1.332, 9.679, 19.689], [3.819, 6.396, 22.048], [6.306, 1.149, 23.808], [3.819, 9.895, 22.05], [6.73, 9.993, 19.866], [6.349, 6.396, 21.851], [1.102, 6.392, 21.872], [2.245, 2.227, 17.777], [6.306, 4.647, 23.805], [3.507, 1.142, 23.868], [5.091, 1.132, 20.166], [8.746, 8.143, 23.871], [1.061, 4.642, 23.828], [6.306, 8.152, 23.801], [9.076, 2.889, 22.056], [5.049, 8.714, 16.129], [9.114, 7.962, 18.625], [4.206, 8.132, 18.284], [5.178, 8.111, 20.149], [0.059, 4.625, 20.27], [7.333, 1.077, 16.395], [6.348, 9.902, 21.847], [2.358, 6.393, 23.451], [6.885, 7.317, 14.375], [1.417, 6.132, 19.799], [8.925, 1.515, 18.368], [10.194, 1.14, 22.351], [0.988, 2.024, 16.199], [7.599, 9.894, 23.436], [2.516, 8.064, 19.728], [1.103, 9.894, 21.87], [9.818, 0.943, 16.575], [2.898, 9.683, 17.595], [2.358, 2.891, 23.451], [5.495, 9.954, 18.275], [10.191, 4.64, 22.354], [10.342, 1.218, 19.865], [7.599, 6.393, 23.438], [2.358, 9.893, 23.452], [9.076, 9.891, 22.054], [10.422, 8.159, 20.267], [0.316, 9.148, 17.957], [6.351, 2.892, 21.848], [1.251, 2.916, 19.586], [4.914, 2.757, 18.185], [7.712, 8.22, 20.075], [7.599, 2.89, 23.437], [3.506, 8.143, 23.867], [4.937, 4.645, 22.332], [6.242, 2.833, 19.718], [6.579, 6.464, 19.737], [1.103, 2.887, 21.869], [3.822, 2.894, 22.052], [1.462, 7.941, 16.744], [3.825, 1.022, 18.328], [7.467, 3.002, 18.073], [4.936, 8.147, 22.33], [4.939, 1.145, 22.331], [2.902, 6.875, 17.458], [1.062, 8.144, 23.828], [8.745, 4.64, 23.869], [8.464, 5.135, 15.998], [10.192, 8.143, 22.353], [5.638, 4.692, 20.193], [8.189, 9.992, 18.338], [4.651, 1.104, 16.24], [1.063, 1.144, 23.828], [8.749, 1.139, 23.87], [2.481, 4.532, 19.553], [9.076, 6.392, 22.059], [3.505, 4.644, 23.866], [5.715, 6.775, 17.912], [0.929, 3.889, 15.435], [10.23, 5.008, 16.67], [4.307, 10.177, 13.356], [2.113, 0.802, 15.229], [6.817, 6.247, 16.103], [1.259, 6.811, 13.619], [8.243, 6.108, 18.757], [3.585, 10.025, 15.173], [5.16, 5.215, 11.974], [7.41, 2.702, 14.354], [0.176, 5.216, 13.071], [0.747, 3.369, 13.133], [2.248, 8.391, 14.918], [5.998, 2.72, 16.453], [10.366, 3.194, 17.918], [7.644, 1.313, 19.999], [2.426, 0.903, 19.834], [8.634, 1.108, 14.816], [4.079, 3.291, 10.387], [10.301, 1.923, 14.268], [4.34, 7.719, 12.464], [6.8, 9.572, 16.595], [5.842, 2.768, 12.241], [0.297, 6.506, 18.056]]}, "structure_after_r2SCAN": {"cell_angstrom": [10.5, 10.5, 29.0], "elements": "Si Si Si O O Si O Si O O O O O Si O Si O Si O O O Si O O Si O O O O O Si Si Si O Si Si O Si O O O O Si O Si O O O O O Si Si O O O Si Si O O O Si O O Si O O O O O O O O Hf O O O Hf O O O O O O O O O O O Hf Hf O O O O Hf O Hf Hf Hf Hf Hf O O O O Hf O Hf O Hf Hf O O O O Hf O O Hf O Hf Hf Hf O O Hf Hf O Hf Hf O O O O Hf O O O O O O O O O O Zr O O Zr Sn O Zr O O O Zr O Zr O O O Sn O O O Zr O O", "tags": "100000100111101010100010000011111100110000011010001111111110111101101000122212212212222111111221112121211212122211211122211221112212212111221221111111111111111111111111", "positions_angstrom": [[5.424, 3.804, 11.091], [4.351, 6.326, 8.712], [2.448, 8.462, 7.863], [2.838, 4.144, 6.023], [7.627, 9.33, 5.165], [5.653, 1.527, 7.613], [5.138, 0.784, 8.922], [7.677, 0.293, 5.86], [6.146, 0.677, 6.293], [0.972, 8.141, 12.111], [0.481, 6.528, 15.324], [3.772, 6.362, 10.217], [2.55, 2.625, 12.358], [7.079, 5.138, 5.966], [8.971, 7.973, 12.652], [1.261, 4.443, 6.273], [1.583, 3.551, 10.158], [0.442, 7.311, 6.214], [6.607, 8.94, 12.088], [1.574, 8.473, 6.48], [0.241, 3.421, 5.472], [9.214, 2.897, 5.788], [8.126, 4.146, 12.0], [8.537, 1.519, 5.129], [8.112, 7.9, 5.795], [5.745, 7.101, 8.554], [7.882, 7.853, 7.416], [10.353, 6.924, 7.665], [9.423, 4.115, 9.694], [9.944, 10.231, 11.676], [0.236, 7.348, 9.199], [10.028, 8.628, 11.606], [7.418, 2.822, 12.675], [0.659, 5.99, 9.951], [7.291, 6.694, 8.406], [4.309, 4.074, 6.702], [8.031, 7.773, 16.58], [7.544, 8.356, 13.277], [3.362, 9.729, 8.211], [4.557, 2.524, 7.014], [8.149, 4.062, 5.404], [8.451, 0.153, 7.278], [8.473, 1.536, 8.146], [9.668, 8.164, 10.095], [3.849, 0.05, 9.515], [7.405, 5.312, 7.557], [1.459, 8.39, 9.127], [3.285, 7.091, 7.778], [7.002, 2.208, 8.216], [9.685, 7.836, 5.361], [4.983, 9.12, 12.09], [8.072, 4.676, 10.399], [7.92, 6.241, 9.867], [2.787, 5.713, 12.723], [8.135, 1.402, 12.219], [9.42, 1.166, 11.185], [2.731, 2.581, 10.762], [8.987, 1.171, 9.635], [10.402, 2.341, 11.552], [4.376, 4.826, 8.136], [4.009, 6.235, 11.821], [6.617, 4.052, 10.016], [5.774, 4.404, 15.674], [0.503, 4.47, 9.418], [0.984, 4.418, 7.893], [2.741, 1.093, 10.084], [4.391, 9.576, 10.669], [9.368, 2.627, 7.386], [7.81, 9.634, 14.354], [7.318, 6.586, 5.231], [1.026, 5.926, 5.635], [5.529, 4.662, 5.776], [1.384, 9.497, 19.46], [3.897, 6.178, 21.794], [6.384, 0.932, 23.553], [3.897, 9.678, 21.796], [6.813, 9.799, 19.618], [6.426, 6.178, 21.597], [1.179, 6.174, 21.618], [2.297, 2.017, 17.561], [6.383, 4.43, 23.551], [3.584, 0.924, 23.614], [5.179, 0.918, 19.925], [8.824, 7.926, 23.617], [1.138, 4.425, 23.574], [6.384, 7.935, 23.547], [9.153, 2.671, 21.802], [5.117, 8.515, 15.919], [9.176, 7.769, 18.381], [4.295, 7.916, 18.018], [5.238, 7.879, 19.897], [0.13, 4.418, 20.007], [7.41, 0.891, 16.208], [6.426, 9.685, 21.593], [2.436, 6.175, 23.197], [6.928, 7.162, 14.148], [1.5, 5.947, 19.551], [8.984, 1.324, 18.104], [10.271, 0.923, 22.097], [1.051, 1.873, 15.973], [7.677, 9.676, 23.181], [2.564, 7.871, 19.455], [1.18, 9.676, 21.616], [9.906, 0.716, 16.327], [2.979, 9.483, 17.314], [2.435, 2.674, 23.197], [5.564, 9.751, 18.045], [10.268, 4.423, 22.099], [10.422, 0.996, 19.599], [7.676, 6.176, 23.184], [2.435, 9.675, 23.198], [9.153, 9.674, 21.8], [10.485, 7.94, 20.024], [0.368, 8.974, 17.734], [6.428, 2.674, 21.594], [1.302, 2.736, 19.344], [4.974, 2.558, 17.963], [7.774, 8.007, 19.817], [7.676, 2.672, 23.183], [3.584, 7.925, 23.613], [5.015, 4.428, 22.078], [6.31, 2.634, 19.464], [6.651, 6.253, 19.482], [1.181, 2.67, 21.615], [3.899, 2.677, 21.798], [1.541, 7.777, 16.563], [3.9, 0.827, 18.102], [7.53, 2.833, 17.828], [5.014, 7.929, 22.075], [5.016, 0.928, 22.077], [2.982, 6.667, 17.211], [1.14, 7.927, 23.574], [8.822, 4.422, 23.615], [8.527, 4.967, 15.721], [10.269, 7.926, 22.099], [5.706, 4.486, 19.944], [8.263, 9.787, 18.093], [4.721, 0.915, 16.032], [1.14, 0.927, 23.574], [8.826, 0.922, 23.616], [2.541, 4.332, 19.278], [9.154, 6.175, 21.805], [3.583, 4.427, 23.612], [5.788, 6.557, 17.663], [1.04, 3.774, 15.248], [10.269, 4.86, 16.459], [4.566, 10.112, 13.28], [2.172, 0.671, 14.979], [6.869, 6.056, 15.851], [1.281, 6.759, 13.463], [8.313, 5.897, 18.484], [3.64, 9.882, 14.998], [5.216, 5.167, 11.94], [7.46, 2.591, 14.295], [0.186, 5.196, 12.892], [0.802, 3.364, 13.012], [2.279, 8.256, 14.725], [6.06, 2.55, 16.215], [10.404, 2.996, 17.664], [7.725, 1.119, 19.738], [2.522, 0.674, 19.609], [8.687, 0.952, 14.613], [4.14, 3.252, 10.338], [10.293, 1.917, 14.138], [4.389, 7.666, 12.431], [6.87, 9.38, 16.361], [5.896, 2.711, 12.19], [0.37, 6.331, 17.84]]}, "run_times": ["melt and quench of 2 cells with the learned potential PET-MAD, 64 runs (168 atoms): 4,384 to 7,392 s each on 4 vCPUs (AMD EPYC).", "r²SCAN relaxation, 128 runs (168 atoms): 112 to 1,447 s each on 16 vCPUs (AMD EPYC, Intel Xeon).", "HSE06 single point, 4 runs (168 atoms): 461 to 690 s each on 16 vCPUs (AMD EPYC, Intel Xeon)."]}